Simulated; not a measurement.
{"formula": "LaNi3B", "space_group": "Imma", "property": "plasma frequency and Fermi velocity", "method": {"name": "r²SCAN", "program": "The DFT code and BoltzTraP2 26.3.1", "known_error": "In our tests on 28 metals, its plasma frequencies missed the measured ones by 13% in the median and were mostly too high, most of all in the magnets Fe and FeSn, at 1.7 and 2.6 times the measured."}, "notes": ["BoltzTraP2 interpolated the bands from 1619 irreducible k-points. The sums over the Fermi surface are at 300 K, without spin–orbit coupling. The plasma frequency is Drude's, unscreened. All electrons are taken to have one mean free path λ, which isn't calculated. Correlations that make electrons heavier are left out."], "structure": {"cell": {"a": 4.911, "b": 7.1, "c": 8.221}, "sites": [["La", "4e", 0, 0.25, 0.4257], ["Ni", "4a", 0, 0, 0], ["Ni", "8g", 0.25, 0.575, 0.25], ["B", "4e", 0, 0.25, 0.8691]], "relaxed_in": "r²SCAN", "starting_structure": "a calculated one from the Materials Project"}, "values": {"plasma_frequency_eV": 2.09, "rms_fermi_velocity_1e5_m_per_s": 2.18, "resistivity_times_mean_free_path_1e-16_ohm_m2": 27.4, "lowest_plasma_frequency_eV": 1.86, "highest_plasma_frequency_eV": 2.38, "resistivity_times_mean_free_path_along_best_axis_1e-16_ohm_m2": 22.2, "resistivity_times_mean_free_path_along_worst_axis_1e-16_ohm_m2": 34.5}, "ground_state": {"method": "r²SCAN", "program": "dft", "energy_above_hull_meV_per_atom": 0, "magnetic_order": "none"}, "notes_on_the_results": {"notes": ["The plasma frequency is 2.38 eV along b, 2.01 along c and 1.86 along a, with a root mean square of 2.09. On their own k-mesh, these sums have 0.50 states per eV and atom at the Fermi level.", "The resistivity times λ is 22.2 × 10⁻¹⁶ Ω m² along b, 28.0 along c and 34.5 along a, with a harmonic mean of 27.4."]}, "run_times": {"this_property": ["r²SCAN single point with band energies, 8 runs (10 atoms, 360 k-points): from 9 s (bands at 106 k-points) to 24 s (bands at 809 k-points) on 16 vCPUs (AMD EPYC), summing to 2.2 min.", "BoltzTraP2, band interpolation and Boltzmann transport, 4 runs (10 atoms, 6 bands): from 4 s (106 irreducible k-points) to 19 s (1,619 irreducible k-points) on 4 vCPUs (AMD EPYC), summing to 34 s.", "Together these used 38 vCPU-minutes."]}}